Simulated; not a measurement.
{"formula": "TaPd12Zn3", "space_group": "P4/mmm", "property": "plasma frequency and Fermi velocity", "method": {"name": "r²SCAN", "program": "The DFT code and BoltzTraP2 26.3.1", "known_error": "In our tests on 28 metals, its plasma frequencies missed the measured ones by 13% in the median and were mostly too high, most of all in the magnets Fe and FeSn, at 1.7 and 2.6 times the measured."}, "notes": ["BoltzTraP2 interpolated the bands from 10584 irreducible k-points. The sums over the Fermi surface are at 300 K, without spin–orbit coupling. The plasma frequency is Drude's, unscreened. All electrons are taken to have one mean free path λ, which isn't calculated. Correlations that make electrons heavier are left out."], "structure": {"cell": {"a": 3.895, "c": 15.528}, "sites": [["Ta", "1a", 0, 0, 0], ["Pd", "1c", 0.5, 0.5, 0], ["Pd", "1d", 0.5, 0.5, 0.5], ["Pd", "2h", 0.5, 0.5, 0.2498], ["Pd", "4i", 0, 0.5, 0.124], ["Pd", "4i", 0, 0.5, 0.3762], ["Zn", "1b", 0, 0, 0.5], ["Zn", "2g", 0, 0, 0.2554]], "relaxed_in": "r²SCAN", "starting_structure": "a calculated one from the Alexandria database"}, "values": {"plasma_frequency_eV": 3.71, "rms_fermi_velocity_1e5_m_per_s": 3.11, "resistivity_times_mean_free_path_1e-16_ohm_m2": 13.5, "lowest_plasma_frequency_eV": 2.63, "highest_plasma_frequency_eV": 4.15, "resistivity_times_mean_free_path_along_best_axis_1e-16_ohm_m2": 10.9, "resistivity_times_mean_free_path_along_worst_axis_1e-16_ohm_m2": 26.3}, "ground_state": {"method": "r²SCAN", "program": "dft", "energy_above_hull_meV_per_atom": 49, "magnetic_order": "none"}, "notes_on_the_results": {"notes": ["The plasma frequency is 4.15 eV in the ab plane and 2.63 along c, with a root mean square of 3.71. On their own k-mesh, these sums have 0.80 states per eV and atom at the Fermi level.", "The resistivity times λ is 10.9 × 10⁻¹⁶ Ω m² in the ab plane and 26.3 along c, with a harmonic mean of 13.5."]}, "run_times": {"this_property": ["r²SCAN single point with band energies, 36 runs (16 atoms, 196 k-points): from 11 s (bands at 44 k-points) to 72 s (bands at 646 k-points) on 16 vCPUs, summing to 25 min.", "BoltzTraP2, band interpolation and Boltzmann transport, 5 runs (16 atoms, 12 bands): from 4 s (44 irreducible k-points) to 18 s (1,467 irreducible k-points) on 4 vCPUs (Intel Xeon), summing to 38 s.", "BoltzTraP2, band interpolation and Boltzmann transport, 2 runs (16 atoms, 12 bands): 72 s (3,876 irreducible k-points) and 9.3 min (10,584 irreducible k-points) on 32 vCPUs.", "Together these used 12 vCPU-hours."]}}